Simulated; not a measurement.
{"formula": "Bi5MnFe4O15", "space_group": "P1", "property": "electric field gradients and quadrupole couplings", "method": {"name": "r²SCAN+U (U = 1.7 eV on Mn and 2.5 eV on Fe)", "program": "dft", "known_error": "In our tests on 74 crystals, none a known magnet or with a U, 83 quadrupole couplings lay typically 10% from the measured ones, but small ones can be far off, and in four salts with nearly degenerate d orbitals Fe's Mössbauer splittings were mostly 1.6 to 3 times too large."}, "notes": ["The gradients are for atoms at rest. Vzz is the tensor's principal value of largest size. A coupling is the size of eQVzz/h, for the isotope's tabulated quadrupole moment Q (Stone, IAEA, INDC(NDS)-0833, 2021, and for Bi arXiv:2503.19488). A site's number counts its element's sites in the structure's order. The gradients are calculated with harder PAW data than usual, which can change the gradients at elements other than Bi by about a tenth.", "Spin–orbit coupling is left out, which can move the gradients at and beside Bi. In our tests it moved some heavy elements' by next to nothing, and Bi's in Bi₂Se₃ by over half.", "The gradients are those of the magnetic state, whose order, uneven filling of the orbitals or slight distortion can give a site a gradient or an asymmetry that the structure's symmetry forbids. Where it makes a site's atoms differ, the largest is given. An NQR line leaves out the hyperfine field of that order, which would split it.", "The remaining notes are on the crystal's structure and ground state.", "In our tests on oxides, the gap in r²SCAN with a U missed measured ones by 0.5 eV on average, and was about as often too wide as too narrow.", "r²SCAN+U can choose the wrong magnetic order, or give one to a crystal that really has none."], "caution": "Some of these results are doubtful; see the notes after them.", "values": {"sites": {"Bi1": {"Vzz_1e21_V_per_m2": -35.1, "asymmetry": 0.07, "Vzz_axis": "at 32° to its shortest bond (to O)", "isotope": "209Bi", "quadrupole_coupling_size_MHz": 358, "highest_NQR_line_MHz": 59.6}, "Bi2": {"Vzz_1e21_V_per_m2": -34.4, "asymmetry": 0.18, "Vzz_axis": "at 38° to its shortest bond (to O)", "isotope": "209Bi", "quadrupole_coupling_size_MHz": 351, "highest_NQR_line_MHz": 58.3}, "Bi3": {"Vzz_1e21_V_per_m2": -34.4, "asymmetry": 0.19, "Vzz_axis": "at 30° to its shortest bond (to O)", "isotope": "209Bi", "quadrupole_coupling_size_MHz": 351, "highest_NQR_line_MHz": 58.4}, "Bi4": {"Vzz_1e21_V_per_m2": -33.8, "asymmetry": 0.1, "Vzz_axis": "at 40° to its shortest bond (to O)", "isotope": "209Bi", "quadrupole_coupling_size_MHz": 345, "highest_NQR_line_MHz": 57.5}, "Bi5": {"Vzz_1e21_V_per_m2": -30.1, "asymmetry": 0.33, "Vzz_axis": "at 28° to its shortest bond (to O)", "isotope": "209Bi", "quadrupole_coupling_size_MHz": 307, "highest_NQR_line_MHz": 50.8}, "Bi6": {"Vzz_1e21_V_per_m2": -32.0, "asymmetry": 0.19, "Vzz_axis": "at 25° to its shortest bond (to O)", "isotope": "209Bi", "quadrupole_coupling_size_MHz": 326, "highest_NQR_line_MHz": 54.2}, "Bi7": {"Vzz_1e21_V_per_m2": -39.6, "asymmetry": 0.06, "Vzz_axis": "at 37° to its shortest bond (to O)", "isotope": "209Bi", "quadrupole_coupling_size_MHz": 404, "highest_NQR_line_MHz": 67.3}, "Bi8": {"Vzz_1e21_V_per_m2": -32.4, "asymmetry": 0.12, "Vzz_axis": "at 32° to its shortest bond (to O)", "isotope": "209Bi", "quadrupole_coupling_size_MHz": 331, "highest_NQR_line_MHz": 55.1}, "Bi9": {"Vzz_1e21_V_per_m2": -27.2, "asymmetry": 0.36, "Vzz_axis": "at 36° to its shortest bond (to O)", "isotope": "209Bi", "quadrupole_coupling_size_MHz": 278, "highest_NQR_line_MHz": 45.8}, "Bi10": {"Vzz_1e21_V_per_m2": -33.9, "asymmetry": 0.14, "Vzz_axis": "at 31° to its shortest bond (to O)", "isotope": "209Bi", "quadrupole_coupling_size_MHz": 346, "highest_NQR_line_MHz": 57.6}, "Mn1": {"Vzz_1e21_V_per_m2": -4.89, "asymmetry": 0.1, "isotope": "55Mn", "quadrupole_coupling_size_MHz": 39.0, "highest_NQR_line_MHz": 11.7}, "Mn2": {"Vzz_1e21_V_per_m2": -5.59, "asymmetry": 0.2, "isotope": "55Mn", "quadrupole_coupling_size_MHz": 44.6, "highest_NQR_line_MHz": 13.3}, "Fe1": {"Vzz_1e21_V_per_m2": 3.51, "asymmetry": 0.54}, "Fe2": {"Vzz_1e21_V_per_m2": 1.99, "asymmetry": 0.88}, "Fe3": {"Vzz_1e21_V_per_m2": 3.56, "asymmetry": 0.56}, "Fe4": {"Vzz_1e21_V_per_m2": 2.57, "asymmetry": 0.96}, "Fe5": {"Vzz_1e21_V_per_m2": 3.43, "asymmetry": 0.63}, "Fe6": {"Vzz_1e21_V_per_m2": 2.54, "asymmetry": 0.47}, "Fe7": {"Vzz_1e21_V_per_m2": 3.24, "asymmetry": 0.33}, "Fe8": {"Vzz_1e21_V_per_m2": 2.6, "asymmetry": 0.77}, "O1": {"Vzz_1e21_V_per_m2": 3.1, "asymmetry": 0.64, "isotope": "17O", "quadrupole_coupling_size_MHz": 1.92, "highest_NQR_line_MHz": 0.539}, "O2": {"Vzz_1e21_V_per_m2": -3.41, "asymmetry": 0.21, "isotope": "17O", "quadrupole_coupling_size_MHz": 2.11, "highest_NQR_line_MHz": 0.627}, "O3": {"Vzz_1e21_V_per_m2": -4.19, "asymmetry": 0.19, "isotope": "17O", "quadrupole_coupling_size_MHz": 2.6, "highest_NQR_line_MHz": 0.773}, "O4": {"Vzz_1e21_V_per_m2": -4.03, "asymmetry": 0.43, "isotope": "17O", "quadrupole_coupling_size_MHz": 2.49, "highest_NQR_line_MHz": 0.723}, "O5": {"Vzz_1e21_V_per_m2": -3.32, "asymmetry": 0.26, "isotope": "17O", "quadrupole_coupling_size_MHz": 2.06, "highest_NQR_line_MHz": 0.609}, "O6": {"Vzz_1e21_V_per_m2": -3.25, "asymmetry": 0.85, "isotope": "17O", "quadrupole_coupling_size_MHz": 2.01, "highest_NQR_line_MHz": 0.546}, "O7": {"Vzz_1e21_V_per_m2": -3.19, "asymmetry": 0.47, "isotope": "17O", "quadrupole_coupling_size_MHz": 1.97, "highest_NQR_line_MHz": 0.57}, "O8": {"Vzz_1e21_V_per_m2": -4.47, "asymmetry": 0.19, "isotope": "17O", "quadrupole_coupling_size_MHz": 2.77, "highest_NQR_line_MHz": 0.824}, "O9": {"Vzz_1e21_V_per_m2": 3.54, "asymmetry": 1.0, "isotope": "17O", "quadrupole_coupling_size_MHz": 2.19, "highest_NQR_line_MHz": 0.579}, "O10": {"Vzz_1e21_V_per_m2": -5.2, "asymmetry": 0.48, "isotope": "17O", "quadrupole_coupling_size_MHz": 3.22, "highest_NQR_line_MHz": 0.927}, "O11": {"Vzz_1e21_V_per_m2": -2.56, "asymmetry": 0.08, "isotope": "17O", "quadrupole_coupling_size_MHz": 1.59, "highest_NQR_line_MHz": 0.475}, "O12": {"Vzz_1e21_V_per_m2": -3.11, "asymmetry": 0.34, "isotope": "17O", "quadrupole_coupling_size_MHz": 1.92, "highest_NQR_line_MHz": 0.565}, "O13": {"Vzz_1e21_V_per_m2": 3.23, "asymmetry": 0.61, "isotope": "17O", "quadrupole_coupling_size_MHz": 2.0, "highest_NQR_line_MHz": 0.564}, "O14": {"Vzz_1e21_V_per_m2": -3.36, "asymmetry": 0.39, "isotope": "17O", "quadrupole_coupling_size_MHz": 2.08, "highest_NQR_line_MHz": 0.607}, "O15": {"Vzz_1e21_V_per_m2": -4.51, "asymmetry": 0.24, "isotope": "17O", "quadrupole_coupling_size_MHz": 2.79, "highest_NQR_line_MHz": 0.829}, "O16": {"Vzz_1e21_V_per_m2": -4.27, "asymmetry": 0.15, "isotope": "17O", "quadrupole_coupling_size_MHz": 2.65, "highest_NQR_line_MHz": 0.79}, "O17": {"Vzz_1e21_V_per_m2": -2.42, "asymmetry": 0.93, "isotope": "17O", "quadrupole_coupling_size_MHz": 1.5, "highest_NQR_line_MHz": 0.401}, "O18": {"Vzz_1e21_V_per_m2": -3.0, "asymmetry": 0.31, "isotope": "17O", "quadrupole_coupling_size_MHz": 1.86, "highest_NQR_line_MHz": 0.546}, "O19": {"Vzz_1e21_V_per_m2": -3.23, "asymmetry": 0.37, "isotope": "17O", "quadrupole_coupling_size_MHz": 2.0, "highest_NQR_line_MHz": 0.585}, "O20": {"Vzz_1e21_V_per_m2": -3.58, "asymmetry": 0.22, "isotope": "17O", "quadrupole_coupling_size_MHz": 2.22, "highest_NQR_line_MHz": 0.659}, "O21": {"Vzz_1e21_V_per_m2": -5.17, "asymmetry": 0.54, "isotope": "17O", "quadrupole_coupling_size_MHz": 3.2, "highest_NQR_line_MHz": 0.914}, "O22": {"Vzz_1e21_V_per_m2": -4.31, "asymmetry": 0.17, "isotope": "17O", "quadrupole_coupling_size_MHz": 2.67, "highest_NQR_line_MHz": 0.796}, "O23": {"Vzz_1e21_V_per_m2": -3.35, "asymmetry": 0.9, "isotope": "17O", "quadrupole_coupling_size_MHz": 2.07, "highest_NQR_line_MHz": 0.557}, "O24": {"Vzz_1e21_V_per_m2": -2.82, "asymmetry": 0.25, "isotope": "17O", "quadrupole_coupling_size_MHz": 1.74, "highest_NQR_line_MHz": 0.516}, "O25": {"Vzz_1e21_V_per_m2": -3.35, "asymmetry": 0.85, "isotope": "17O", "quadrupole_coupling_size_MHz": 2.08, "highest_NQR_line_MHz": 0.562}, "O26": {"Vzz_1e21_V_per_m2": -3.03, "asymmetry": 0.37, "isotope": "17O", "quadrupole_coupling_size_MHz": 1.88, "highest_NQR_line_MHz": 0.549}, "O27": {"Vzz_1e21_V_per_m2": -4.54, "asymmetry": 0.25, "isotope": "17O", "quadrupole_coupling_size_MHz": 2.81, "highest_NQR_line_MHz": 0.832}, "O28": {"Vzz_1e21_V_per_m2": -4.99, "asymmetry": 0.13, "isotope": "17O", "quadrupole_coupling_size_MHz": 3.09, "highest_NQR_line_MHz": 0.924}, "O29": {"Vzz_1e21_V_per_m2": -3.25, "asymmetry": 0.24, "isotope": "17O", "quadrupole_coupling_size_MHz": 2.01, "highest_NQR_line_MHz": 0.597}, "O30": {"Vzz_1e21_V_per_m2": 2.59, "asymmetry": 0.92, "isotope": "17O", "quadrupole_coupling_size_MHz": 1.6, "highest_NQR_line_MHz": 0.429}}}, "structure": {"cell": {"a": 5.685, "b": 9.663, "c": 12.347, "alpha": 97.81, "beta": 101.87, "gamma": 105.3}, "sites": [["Bi", "1a", 0, 0, 0], ["Bi", "1a", 0.0851, 0.9003, 0.3008], ["Bi", "1a", 0.1927, 0.8003, 0.6008], ["Bi", "1a", 0.3003, 0.7031, 0.9038], ["Bi", "1a", 0.3947, 0.5962, 0.1981], ["Bi", "1a", 0.4961, 0.4981, 0.5048], ["Bi", "1a", 0.5838, 0.3966, 0.7941], ["Bi", "1a", 0.6963, 0.3022, 0.1008], ["Bi", "1a", 0.8023, 0.1993, 0.3968], ["Bi", "1a", 0.8874, 0.0983, 0.6983], ["Mn", "1a", 0.3182, 0.2461, 0.2707], ["Mn", "1a", 0.8192, 0.7436, 0.7692], ["Fe", "1a", 0.0163, 0.5463, 0.3678], ["Fe", "1a", 0.1013, 0.4442, 0.6664], ["Fe", "1a", 0.2053, 0.3437, 0.9642], ["Fe", "1a", 0.4027, 0.1419, 0.5638], ["Fe", "1a", 0.5143, 0.049, 0.8699], ["Fe", "1a", 0.605, 0.9454, 0.1662], ["Fe", "1a", 0.7015, 0.8417, 0.4669], ["Fe", "1a", 0.9085, 0.6448, 0.0667], ["O", "1a", 0.0279, 0.6307, 0.7138], ["O", "1a", 0.0372, 0.6381, 0.2356], ["O", "1a", 0.074, 0.4792, 0.0483], ["O", "1a", 0.0935, 0.4534, 0.507], ["O", "1a", 0.0984, 0.9737, 0.5034], ["O", "1a", 0.201, 0.9017, 0.8599], ["O", "1a", 0.2207, 0.4334, 0.8337], ["O", "1a", 0.2616, 0.2726, 0.6474], ["O", "1a", 0.2586, 0.4292, 0.3149], ["O", "1a", 0.2989, 0.2613, 0.1162], ["O", "1a", 0.3061, 0.774, 0.0962], ["O", "1a", 0.3814, 0.6958, 0.4558], ["O", "1a", 0.417, 0.2384, 0.4319], ["O", "1a", 0.435, 0.2271, 0.9204], ["O", "1a", 0.4578, 0.0786, 0.2501], ["O", "1a", 0.4911, 0.0607, 0.7113], ["O", "1a", 0.4878, 0.5646, 0.6987], ["O", "1a", 0.5833, 0.5003, 0.0518], ["O", "1a", 0.6392, 0.0381, 0.0372], ["O", "1a", 0.632, 0.0239, 0.5186], ["O", "1a", 0.686, 0.875, 0.85], ["O", "1a", 0.6804, 0.853, 0.309], ["O", "1a", 0.7308, 0.3727, 0.3018], ["O", "1a", 0.7705, 0.3005, 0.6492], ["O", "1a", 0.8341, 0.8394, 0.6421], ["O", "1a", 0.8421, 0.8284, 0.1178], ["O", "1a", 0.8765, 0.6793, 0.4511], ["O", "1a", 0.8927, 0.6577, 0.9055], ["O", "1a", 0.9064, 0.1733, 0.9042], ["O", "1a", 0.9587, 0.0946, 0.2574]], "relaxed_in": "r²SCAN+U (U = 1.7 eV on Mn and 2.5 eV on Fe)", "starting_structure": "a calculated one from the Materials Project"}, "ground_state": {"method": "r²SCAN+U", "program": "dft", "energy_above_hull_meV_per_atom": 16, "magnetic_order": "ferrimagnetic"}, "notes_on_the_results": {"notes": ["By Löwdin's projections, Bi1's p orbital along the axis of Vzz holds 0.62 electrons, and the two across it 0.53 each on average; Bi3's p orbital along the axis of Vzz holds 0.61 electrons, and the two across it 0.53 each on average; Bi7's p orbital along the axis of Vzz holds 0.63 electrons, and the two across it 0.53 each on average. These counts move charge from anions to cations, so they compare only between sites with like neighbours, and to about 0.03 electron. In our tests an imbalance of under 0.2 electron followed the gradient poorly.", "Where the asymmetry is near 1, Vzz's sign and axis say little.", "The remaining notes are on the crystal's structure and ground state.", "Its opposed Mn and Fe moments are equal, as in an antiferromagnet, and it counts as ferrimagnetic only because no symmetry relates their sites.", "The electrons with a U may settle in several states, and this is the lowest that a search found in this cell."]}, "run_times": {"this_property": ["r²SCAN+U single point with electric field gradients (50 atoms, 72 k-points, spin-polarised, 800 eV cutoff): 17 min on 32 vCPUs (Intel Xeon).", "r²SCAN+U single point (50 atoms, 72 k-points, spin-polarised): 5.6 min on 16 vCPUs (AMD EPYC).", "Together these used 11 vCPU-hours."]}}